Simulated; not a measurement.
{"formula": "La2B4O9", "space_group": "P-1", "property": "Bader charges", "method": {"name": "r²SCAN, with Bader's analysis of the density", "program": "our DFT code", "known_error": "In our tests on over 100 crystals, our DFT code's and VASP's mean charges of an element differed by 0.01 e in the median, and by about 0.3 e at most, in perchlorates, where our DFT code's match a calculation with all the electrons."}, "notes": ["Sites are numbered by element in the order of the structure's list, and are given only where an element's atoms differ by 0.05 e or more.", "A Bader charge is not an oxidation state: in a salt it's usually smaller, and in an alloy it also counts how the atoms share the space.", "Our own script averages the atoms' charges, and gives any maximum of the density on a bond between two like atoms of a non-metal or metalloid to those atoms.", "The remaining notes are on the crystal's structure and ground state.", "The gap in r²SCAN is typically 20 to 30% too narrow, by our tests."], "structure": {"cell": {"a": 6.348, "b": 6.722, "c": 7.707, "alpha": 101.7, "beta": 96.57, "gamma": 102.61}, "sites": [["La", "2i", 0.0414, 0.0936, 0.2811], ["La", "2i", 0.3853, 0.679, 0.3565], ["B", "2i", 0.1291, 0.3574, 0.6579], ["B", "2i", 0.1632, 0.6689, 0.9239], ["B", "2i", 0.2233, 0.3352, 0.9804], ["B", "2i", 0.4928, 0.1568, 0.1824], ["O", "2i", 0.008, 0.7734, 0.0132], ["O", "2i", 0.0485, 0.5327, 0.7508], ["O", "2i", 0.0676, 0.8102, 0.4337], ["O", "2i", 0.257, 0.2675, 0.7957], ["O", "2i", 0.2688, 0.5605, 0.0341], ["O", "2i", 0.2764, 0.4061, 0.5319], ["O", "2i", 0.3181, 0.8494, 0.8849], ["O", "2i", 0.353, 0.2763, 0.1308], ["O", "2i", 0.4389, 0.0586, 0.3161]], "relaxed_in": "r²SCAN", "starting_structure": "a calculated one from the Materials Project"}, "values": {"mean_charges_e": {"La": 2.25, "B": 2.43, "O": -1.58}, "charges_of_unlike_sites_e": {"O1": -1.59, "O2": -1.61, "O3": -1.5, "O4": -1.59, "O5": -1.61, "O6": -1.52, "O7": -1.62, "O8": -1.61, "O9": -1.56}, "mean_basin_volumes_Å3": {"La": 17.6, "B": 1.2, "O": 12.8}}, "ground_state": {"method": "r²SCAN", "program": "our DFT code", "energy_above_hull_meV_per_atom": 5, "magnetic_order": "none"}, "run_times": {"this_property": ["Our DFT code, r²SCAN single point with Bader charges (30 atoms, 120 k-points): 26 s on 16 vCPUs (AMD EPYC)."]}}